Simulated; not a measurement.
{"title": "The residual resistivity of Al3Ir (space group P6_3/mmc) with Al on sites of Ir, 6.2 for each 100 of all its sites, which is 25% of its Ir sites", "composition, at.%": {"Al": 81.2, "Ir": 18.8}, "the perfect crystal": "Al3Ir (space group P6_3/mmc), P6_3/mmc (194)", "series": ["The residual resistivity of Al3Ir (space group P6_3/mmc) with Al on sites of Ir", "The residual resistivity of Al3Ir (space group P6_3/mmc) with defects, about 6 for each 100 of all the crystal's sites", "The residual resistivity of aluminides with Al on sites of the other element, about 6 for each 100 of all the crystal's sites"], "method": "The Kubo–Greenwood formula, summed by our own script on the levels and velocities of plane-wave PAW DFT in VASP 6.6.1, in r²SCAN, PBEsol and LDA, all on structures that PBEsol relaxed at 400 eV on 2×2×2 k-points. Each method has one self-consistent run on each cell, on 8 other inequivalent k-points, at 400 eV, with a Gaussian smearing of 0.1 eV and the PBE PAW datasets Al and Ir. The runs have no spin, and no moments were tried. A periodic cell conducts perfectly by itself, so each one's conductivity, as a mean over directions, was summed with an added scattering rate η of 0.1 to 0.5 eV (a Lorentzian's half width), and fitted to 1/(ρ + aη) + cη. The result is the cells' mean ρ, and the extrapolation is our own. The atoms are at rest, so it leaves out phonons, as well as grain boundaries, surfaces, spin–orbit coupling and localisation beyond the cell.", "structures found by": "Three supercells of different shapes each had 144 Al and 48 Ir sites. In each, 12 random Ir atoms were replaced by Al. Each cell was shaken and relaxed on the learned potential PET-MAD, and PBEsol then relaxed its atoms and its cell. The disorder is frozen in, and wasn't annealed. We didn't calculate whether the crystal would hold so much, or would hold it in this form, so a real film may instead have other defects, clusters or a second phase.", "our tests": "We compared about 680 of our results with about 3 defects for each 100 sites, in PBEsol, with the dilute limit by another method and program, which they needn't match exactly. In hosts with ample carriers, about 530 defects with no spin gave a median of 0.99 times that limit, with four fifths between 0.78 and 1.22 times, and all between 0.3 and 2.5. Another 70 weak scatterers, whose limit is under 5 µΩ·cm, gave 0.8 to 2.3 times, and 34 that were run with spin 0.2 to 1.9. In semimetals and other hosts with few carriers, 46 gave 0.1 to 3.3 times. That leaves out the cases that we call unresolved and ten whose guests lay in another place, and no larger amount was compared. The functionals share these errors, so their spread is no bound on them.", "lab check": "This method narrowly passed its lab check on crystals. r²SCAN (or PBEsol, for three with moments) was off by a factor of 1.32 on average, where our limit for passing is 1.35, against the measured residual resistivities of 21 crystals with 2 to 26% of vacancies or solutes. It gave 0.6 to 1.3 times the measured value, but 3.5 times for one nitride whose perfect crystal is unstable. It put in the right order all ten pairs that differ only in amount, and whose measured values differ by over 20%. None had interstitials or exchanged atoms, and none was of NiAl, TiN, Ru, Mo, Rh or Ir.", "doubts": ["Some of these results are doubtful; see the notes after them."], "results": {"r²SCAN": {"the residual resistivity, in µΩ·cm": 134, "the same from each cell alone, µΩ·cm": [112, 182, 109], "the same from η of 0.2 to 0.6 eV, µΩ·cm": 138, "the same for the perfect crystal, which should give zero, µΩ·cm": 11.0, "states at the Fermi level, per eV and atom": 0.26, "the perfect crystal's states there": 0.22}, "PBEsol": {"the residual resistivity, in µΩ·cm": 126, "the same from each cell alone, µΩ·cm": [110, 163, 104], "the same from η of 0.2 to 0.6 eV, µΩ·cm": 129, "the same for the perfect crystal, which should give zero, µΩ·cm": 9.2, "states at the Fermi level, per eV and atom": 0.29, "the perfect crystal's states there": 0.25}, "LDA": {"the residual resistivity, in µΩ·cm": 125, "the same from each cell alone, µΩ·cm": [110, 161, 103], "the same from η of 0.2 to 0.6 eV, µΩ·cm": 128, "the same for the perfect crystal, which should give zero, µΩ·cm": 9.2, "states at the Fermi level, per eV and atom": 0.29, "the perfect crystal's states there": 0.25}}, "the methods' range, as % of their mean": 7, "the resistivity over the number of defects for each 100 of all the sites, µΩ·cm": {"r²SCAN": 21, "PBEsol": 20, "LDA": 20}, "each element's rough share of the states at the Fermi level within the atoms' spheres, in r²SCAN, %": {"Al": 46, "Ir": 54}, "the relaxed cells, in PBEsol": {"density, g/cm³": 6.11, "the perfect crystal's density, g/cm³": 7.44, "swelling over the perfect crystal with as many sites, % by volume (unsure by 0.5 points or more)": 3.5, "the largest principal strain of any cell against the perfect crystal, at equal volumes, % (unsure by up to 2 points)": 3.1, "rms move of the atoms from their sites, Å": 0.56, "shortest and typical distance from an atom of the first element to the nearest of the second, Å": {"Ir–Ir": [4.0, 4.17], "Ir–Al": [2.43, 2.5], "Al–Al": [2.51, 2.66]}}, "the first cell": {"vectors, Å": [[-6.492, 11.422, 0.06], [13.041, 7.647, 0.009], [0.027, -0.066, -15.229]], "atoms, Å": [["Al", 6.54, 19.03, -4.74], ["Al", 0.12, 0.08, -1.66], ["Al", 0.35, 2.58, -3.05], ["Al", 1.31, 0.91, -7.16], ["Al", 2.34, 1.39, -4.58], ["Al", -0.54, 3.19, -0.33], ["Al", -6.35, 11.4, -12.37], ["Al", -6.44, 11.36, -9.24], ["Al", 0.21, 2.28, -10.65], ["Al", 1.49, 0.85, -14.78], ["Al", -3.99, 12.69, -12.13], ["Al", -0.65, 3.08, -7.93], ["Al", 10.83, 11.43, -5.82], ["Al", -2.11, 3.75, -2.71], ["Al", -2.15, 6.39, -3.08], ["Al", 0.08, 6.04, -7.1], ["Al", -0.01, 4.82, -4.6], ["Al", -2.23, 5.38, -0.47], ["Al", 10.86, 11.3, -13.49], ["Al", -2.16, 3.8, -10.3], ["Al", -2.43, 6.6, -10.69], ["Al", 0.19, 5.88, -14.82], ["Al", -0.06, 4.69, -12.23], ["Al", -2.48, 5.47, -7.92], ["Al", -0.01, 5.03, -9.55], ["Al", 8.68, 15.15, -6.24], ["Al", 8.59, 15.07, -1.56], ["Al", -4.41, 10.29, -3.03], ["Al", -1.53, 8.24, -7.19], ["Al", -2.44, 8.86, -4.66], ["Al", -3.93, 9.71, -0.33], ["Al", -2.12, 8.8, -1.94], ["Al", -4.18, 7.67, -13.57], ["Al", 8.67, 15.25, -8.91], ["Al", -4.48, 9.96, -10.57], ["Al", -1.37, 8.18, -14.65], ["Al", -2.26, 9.11, -12.09], ["Al", -3.47, 10.37, -7.91], ["Al", 2.1, 3.77, -6.22], ["Al", 2.18, 3.95, -1.32], ["Al", 2.0, 6.03, -3.12], ["Al", 4.99, 4.41, -7.24], ["Al", 4.13, 5.07, -4.63], ["Al", 3.0, 6.8, -0.59], ["Al", 2.21, 3.56, -13.83], ["Al", 2.31, 3.65, -8.95], ["Al", 2.03, 6.23, -10.6], ["Al", 5.0, 4.54, -14.81], ["Al", 4.21, 4.96, -12.15], ["Al", 2.98, 6.55, -8.02], ["Al", 2.18, 6.2, -13.27], ["Al", -0.07, 7.56, -4.8], ["Al", 0.17, 7.55, -1.72], ["Al", 0.11, 10.1, -3.02], ["Al", 1.34, 8.57, -7.14], ["Al", 2.19, 8.9, -4.48], ["Al", -0.05, 10.73, -0.3], ["Al", -0.09, 7.42, -12.28], ["Al", -0.03, 7.65, -9.31], ["Al", 0.17, 10.03, -10.54], ["Al", 1.45, 8.49, -14.71], ["Al", 2.25, 9.0, -12.06], ["Al", -0.65, 10.72, -7.88], ["Al", -2.21, 11.37, -5.77], ["Al", -2.2, 11.38, -1.71], ["Al", 4.21, 2.78, -3.07], ["Al", 0.19, 13.55, -7.2], ["Al", 0.0, 12.44, -4.64], ["Al", -2.57, 13.57, -0.25], ["Al", 0.01, 12.81, -1.97], ["Al", -2.12, 11.32, -13.81], ["Al", -2.18, 11.34, -10.09], ["Al", 4.32, 2.61, -10.62], ["Al", 0.21, 13.71, -14.7], ["Al", -0.15, 12.32, -12.1], ["Al", -2.34, 12.97, -7.9], ["Al", -0.01, 15.13, -4.77], ["Al", 6.53, 3.95, -1.79], ["Al", 6.64, 6.22, -3.15], ["Al", 7.84, 4.6, -7.16], ["Al", 2.31, 16.54, -4.52], ["Al", 5.73, 6.97, -0.6], ["Al", 0.23, 15.23, -12.19], ["Al", -0.05, 15.11, -9.32], ["Al", 6.66, 6.29, -10.62], ["Al", 7.85, 4.93, -14.92], ["Al", 9.04, 5.28, -12.32], ["Al", 5.89, 6.87, -8.03], ["Al", 6.63, 6.41, -13.29], ["Al", 2.22, 16.4, -9.62], ["Al", 4.33, 7.44, -5.87], ["Al", 4.2, 7.73, -2.89], ["Al", 4.22, 10.59, -2.92], ["Al", 6.81, 9.78, -7.35], ["Al", 6.66, 8.52, -4.78], ["Al", 4.22, 9.32, -0.4], ["Al", 4.34, 10.06, -5.6], ["Al", 6.37, 9.03, -2.18], ["Al", 4.36, 7.63, -13.47], ["Al", 4.34, 7.6, -10.49], ["Al", 4.26, 10.36, -10.49], ["Al", 6.96, 9.15, -14.82], ["Al", 6.62, 8.89, -12.11], ["Al", 4.26, 9.04, -8.07], ["Al", 4.36, 10.23, -13.17], ["Al", 2.05, 11.44, -6.18], ["Al", 2.34, 11.57, -1.21], ["Al", 2.14, 14.02, -3.04], ["Al", 5.06, 12.02, -7.23], ["Al", 4.2, 12.85, -4.52], ["Al", 3.09, 14.6, -0.47], ["Al", 1.98, 11.39, -13.72], ["Al", 2.19, 11.27, -8.85], ["Al", 2.04, 13.51, -10.52], ["Al", 4.49, 12.37, -14.7], ["Al", 4.66, 12.85, -12.02], ["Al", 3.1, 14.09, -7.89], ["Al", 2.37, 13.98, -13.17], ["Al", 8.64, 7.55, -6.39], ["Al", 8.51, 7.59, -1.36], ["Al", 8.52, 10.25, -3.1], ["Al", 11.55, 8.28, -7.23], ["Al", 10.69, 9.04, -4.6], ["Al", 9.39, 10.58, -0.35], ["Al", 10.84, 8.96, -1.87], ["Al", 9.02, 7.67, -13.87], ["Al", 8.79, 7.74, -9.03], ["Al", 8.59, 10.05, -10.61], ["Al", 11.76, 8.37, -14.67], ["Al", 10.78, 8.98, -12.11], ["Al", 9.61, 10.47, -7.99], ["Al", 6.53, 11.31, -4.88], ["Al", 6.47, 11.55, -1.24], ["Al", 6.64, 13.62, -3.03], ["Al", 7.83, 12.35, -7.19], ["Al", 8.83, 12.84, -4.57], ["Al", 5.94, 14.68, -0.38], ["Al", 6.65, 11.48, -13.45], ["Al", 6.55, 11.44, -9.42], ["Al", 6.87, 13.96, -10.62], ["Al", 8.35, 13.06, -14.81], ["Al", 8.81, 12.62, -12.12], ["Al", 5.93, 14.48, -7.99], ["Al", 4.4, 15.15, -5.81], ["Al", 4.54, 15.4, -2.7], ["Al", 10.97, 6.61, -3.02], ["Al", 6.8, 17.31, -7.18], ["Al", 6.81, 16.13, -4.42], ["Al", 4.23, 17.1, -0.33], ["Al", 4.42, 17.72, -5.62], ["Al", 4.59, 15.34, -13.45], ["Al", 4.37, 15.14, -10.42], ["Al", 11.01, 6.62, -10.64], ["Al", 6.68, 17.42, -14.64], ["Al", 6.66, 16.33, -12.08], ["Al", 4.29, 16.7, -8.05], ["Ir", -0.05, 2.35, -5.56], ["Ir", 2.29, 1.37, -2.01], ["Ir", 0.08, 2.35, -13.2], ["Ir", -4.22, 12.58, -9.53], ["Ir", -2.11, 6.36, -5.59], ["Ir", -0.07, 5.01, -1.97], ["Ir", -2.09, 6.2, -13.24], ["Ir", -4.45, 10.14, -5.53], ["Ir", -4.31, 10.18, -13.17], ["Ir", -2.21, 8.93, -9.56], ["Ir", 2.04, 6.37, -5.61], ["Ir", 4.32, 5.28, -2.05], ["Ir", 4.34, 5.17, -9.65], ["Ir", -0.06, 9.98, -5.52], ["Ir", 2.23, 9.09, -1.9], ["Ir", 0.01, 9.86, -13.14], ["Ir", 2.28, 8.74, -9.56], ["Ir", -2.06, 13.96, -5.55], ["Ir", -1.85, 13.99, -13.13], ["Ir", -0.07, 12.52, -9.55], ["Ir", 6.56, 6.12, -5.67], ["Ir", 2.38, 16.61, -1.97], ["Ir", 6.42, 8.8, -9.64], ["Ir", 2.09, 13.96, -5.56], ["Ir", 4.36, 12.98, -1.92], ["Ir", 4.34, 12.73, -9.57], ["Ir", 8.59, 10.09, -5.63], ["Ir", 8.66, 10.08, -13.17], ["Ir", 10.94, 9.04, -9.58], ["Ir", 6.52, 13.74, -5.55], ["Ir", 8.77, 12.57, -1.98], ["Ir", 6.69, 13.96, -13.19], ["Ir", 8.79, 12.63, -9.58], ["Ir", 6.59, 16.63, -1.89], ["Ir", 11.09, 6.46, -13.2], ["Ir", 6.4, 16.41, -9.55]]}, "notes_on_the_results": {"doubts": ["In r²SCAN and PBEsol the cells differ so much that the value is over 15% unsure.", "Even with no defects, the shaken crystal's atoms ended 0.17 Å (rms) from the sites that another functional gave, so the host is unstable, or its structure depends on the functional. Its own distortion is in these values and in the perfect crystal's.", "In the relaxation up to 33% of a cell's atoms on sites moved by over 0.6 Å, so the lattice has partly rebuilt itself, and the name says only how it began.", "A cell changed its shape by 3%, which a film's surroundings might not allow."]}, "run_times": ["relaxations with the learned potential PET-MAD, and not DFT, 4 runs (192 atoms): 33 to 1,483 s each on 4 vCPUs (AMD EPYC, Intel Xeon).", "PBEsol relaxation, in VASP, 5 runs (192 atoms): 527 to 1,773 s each on 32 vCPUs (AMD EPYC, Intel Xeon).", "r²SCAN single point with optical matrix elements, in VASP, 6 runs (192 atoms): 739 to 2,060 s each on 32 vCPUs (AMD EPYC, Intel Xeon).", "PBEsol single point with optical matrix elements, in VASP, 6 runs (192 atoms): 600 to 859 s each on 32 vCPUs (AMD EPYC, Intel Xeon).", "LDA single point with optical matrix elements, in VASP, 6 runs (192 atoms): 630 to 961 s each on 32 vCPUs (AMD EPYC)."]}